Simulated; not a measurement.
{"formula": "CrNb3Se6", "space_group": "P1", "property": "magnetic ground state among collinear orders", "method": {"name": "r²SCAN", "program": "dft", "known_error": "On insulators without a U in our tests, it told rightly whether a magnet has a net moment or is an antiferromagnet in 124 of 135, missed measured ordered moments by 0.4 μB on average, and gave an order to 9 of 22 that really have none. Its competing phases and elements may have used any of our builds. Put on one zero, their energies agreed within 0.13 meV per atom in nine of ten, but about one magnetic run in fifty ended in another state."}, "notes": ["The moments are spins alone, and a site's is that within a sphere whose radius is about 0.4 of its atom's shortest bond.", "A label such as Nb1 counts that element's sites, in the structure's order."], "caution": "Some of these results are doubtful; see the notes after them.", "structure": {"cell": {"a": 6.202, "b": 6.216, "c": 7.168, "alpha": 89.89, "beta": 114.68, "gamma": 119.78}, "sites": [["Cr", "1a", 0, 0, 0], ["Nb", "1a", 0.4028, 0.2355, 0.5018], ["Nb", "1a", 0.663, 0.784, 0.4854], ["Nb", "1a", 0.9504, 0.5011, 0.4935], ["Se", "1a", 0.1778, 0.7688, 0.2535], ["Se", "1a", 0.1783, 0.9328, 0.7471], ["Se", "1a", 0.4914, 0.4192, 0.1976], ["Se", "1a", 0.497, 0.5992, 0.7543], ["Se", "1a", 0.843, 0.2492, 0.7558], ["Se", "1a", 0.8594, 0.0988, 0.2566]], "relaxed_in": "r²SCAN", "starting_structure": "a calculated one from the Alexandria database"}, "values": {"magnetic_order": "ferromagnetic", "kind_of_order_is_decided_in_this_method": true, "net_moment_μB_per_formula_unit": 3.0, "magnetisation_T": 0.17, "site_moments_μB": {"Cr": 3.06, "Nb1": -0.08, "Nb2": -0.05, "Nb3": -0.03, "Se1": -0.03, "Se6": -0.04}, "list_of_orders": [{"order": "parallel spins", "energy_meV_per_magnetic_atom": 0}, {"order": "spins opposed in none of the Cr–Cr pairs at 6.22 Å, half at 7.17 Å and half at 7.26 Å", "energy_meV_per_magnetic_atom": 4.7}, {"order": "spins opposed in 2/3 of the Cr–Cr pairs at 6.22 Å, all at 7.17 Å and all at 7.26 Å", "energy_meV_per_magnetic_atom": 10.0}, {"order": "spins opposed in 2/3 of the Cr–Cr pairs at 6.22 Å, all at 7.17 Å and none at 7.26 Å", "energy_meV_per_magnetic_atom": 10.0}]}, "ground_state": {"method": "r²SCAN", "program": "dft", "energy_above_hull_meV_per_atom": 80}, "notes_on_the_results": {"notes": ["By their coarse meshes of k-points, the list's energies can be several meV off.", "The crystal lies 80 meV per atom above another structure of this formula, one from the Materials Project in space group P6_322.", "This is the lowest state found from nine collinear starts. The list's distances and energies, per Cr, are from rougher runs with fewer k-points, on the structure relaxed from parallel spins. With the two compared states relaxed and with the full k-points, the best other state of short period (spins opposed in 2/3 of the pairs at 6.22 Å, all at 7.17 Å and all at 7.26 Å) lies 8.5 meV per Cr higher. An order that turns over less often, as with two layers up and two down, or unevenly, as with one spin in four, lies closer to parallel spins, at +4.8 meV per Cr with the full k-points, but isn't counted as the best other state. The list leaves out further states, from +10.1 up.", "Calculated moments can open a gap as narrow as this crystal's in one that is really a metal, as r²SCAN's do in TaSe₂, though a real gap may also be wider."]}}